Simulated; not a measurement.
{"formula": "ScTaAl4", "space_group": "F-43m", "property": "optical response and colour of a metal", "method": {"name": "r²SCAN", "program": "dft", "known_error": "In our tests on 21 metals, its reflectance near 633 nm missed the measured one by 4 percentage points in the median, but by 19 to 28 in copper, TiN and AuAl₂, and in an earlier test by 38 in VN."}, "notes": ["The spectrum is that of independent particles, without local fields or spin–orbit coupling. The free electrons' damping isn't calculated, but taken as 0.1 eV. The transitions between bands are smeared by 0.1 eV, and their lifetimes, which would smooth peaks and dips, are left out.", "A reflectance is a flat surface's at normal incidence, and the colour is that of its mirror reflection in daylight. They and ε are means over polarisations. The film is free-standing and has that mean ε, and the sunlight is AM1.5G. The sphere is far smaller than the wavelength, and a value for a range is a mean over photon energy."], "caution": "Some of these results are doubtful; see the notes after them.", "values": {"unscreened_plasma_energy_of_free_electrons_eV": null, "lowest_plasmon_eV": null, "interband_onset_eV": null, "reflectance_percent": {"450 nm": 57, "550 nm": 60, "633 nm": 58, "650 nm": 59}, "permittivity_at_633_nm": {"ε1": 9.0, "ε2": 33}, "interband_ε2": {"0.5 eV": 37, "0.75 eV": 39, "1 eV": 36, "1.25 eV": 31, "1.5 eV": 32, "2 eV": 33, "3 eV": 19, "5 eV": 12}, "colour_CIELAB": {"L*": 82, "a*": -1, "b*": 2, "C*": 2}, "sunlight_absorbed_by_an_opaque_piece_percent": 42, "daylight_through_a_10_nm_film_percent": 13, "absorption_of_a_small_sphere_in_water_um2_per_um3": {"400 to 700 nm": 10, "700 to 1350 nm": 2.9}, "mean_interband_ε2_from_800_to_2500_nm": 36}, "structure": {"cell": {"a": 7.35}, "sites": [["Sc", "4a", 0, 0, 0], ["Ta", "4c", 0.25, 0.25, 0.25], ["Al", "16e", 0.6246, 0.6246, 0.6246]], "relaxed_in": "r²SCAN", "starting_structure": "a calculated one from the Alexandria database"}, "ground_state": {"method": "r²SCAN", "program": "dft", "energy_above_hull_meV_per_atom": 44, "magnetic_order": "none"}, "notes_on_the_results": {"notes": ["In this method it is a semimetal, whose few free carriers depend on how the Fermi level is smeared. Their plasma energy comes out about 1.1 eV, which is too rough to count as a value, and the plasmon gets none either.", "Up to 8 eV, the mean ε₂ of the transitions between bands has local peaks of 37 at 1.8 eV and 20 at 3.9 eV. It is already over 1 at 0.3 eV, the lowest energy that is looked at, so no onset is given.", "The absorption of a small sphere of it in water has no strong, clear peak between 0.5 and 5 eV, but rises to 43 μm² per μm³ by 5 eV. The sphere's plasmon needs ε₁ near −3.5 and a small ε₂.", "The remaining notes are on the crystal's structure and ground state.", "Spin–orbit coupling takes the ground state's density of states at the Fermi level from 0.10 to 0.03 per eV per atom."]}, "run_times": {"this_property": ["r²SCAN single point with independent-particle optics (6 atoms, 9×9×9 k-mesh, 60 bands, k·p interpolation between the k-points): 22 s on 4 vCPUs (AMD EPYC)."]}}